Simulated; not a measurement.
{"formula": "Sr2PdPt", "space_group": "Fm-3m", "property": "relaxed structure and formation energy", "method": {"name": "r²SCAN", "program": "our DFT code", "known_error": "On alloys and other crystals with few anions or none in our tests, it missed measured formation enthalpies by 0.05 eV per atom and volumes by 1.5% on average. Its competing phases and elements may have used any of our builds. Put on one zero, their energies agreed within 0.13 meV per atom in nine of ten, but about one magnetic run in fifty ended in another state."}, "notes": ["A learned potential took the relaxation's first steps, and DFT finished it. No distortion of lower symmetry was looked for, except any that an order of spins or orbitals brings, so the crystal may be unstable against one.", "The values with spin–orbit coupling rest on a further run, with no atom moved. All the others leave it out. In our tests on six compounds, our DFT code and VASP differed by 0.01 eV per atom on average in the coupling's effect on the formation energy.", "The hull is built from a list of measured and predicted phases of these elements, in the same method. Most of those were relaxed by a learned potential and then loosely by DFT, which in a few left the potential's cell as it was.", "In our tests the cohesive energies of 22 transition metals missed by 0.4 eV per atom on average, and a compound carries its elements' errors in proportion.", "The states at the Fermi level are averaged over about 0.1 eV.", "The formation energy is relative to fcc Sr (ferromagnetic in r²SCAN, unlike the real metal; the moments lower that metal by about 8 meV per Sr atom), fcc Pd (ferromagnetic in r²SCAN, unlike the real metal; the moments lower that metal by about 10 meV per Pd atom) and fcc Pt.", "The relaxed crystal is itself among the listed phases, one from the Materials Project."], "caution": "Some of these results are doubtful; see the notes after them.", "values": {"formation_energy_eV_per_atom": -0.684, "energy_above_hull_meV_per_atom": 72, "cohesive_energy_eV_per_atom": 4.03, "band_gap_eV": 0.0, "states_at_fermi_level_per_eV_per_atom": 0.11, "unenhanced_sommerfeld_coefficient_mJ_per_K2_per_mol_of_atoms": 0.27, "density_g_per_cm3": 7.98, "volume_Å3_per_atom": 24.8, "magnetic_order": "none", "formation_energy_with_spin_orbit_eV_per_atom": -0.644, "band_gap_with_spin_orbit_eV": 0.0, "states_at_fermi_level_with_spin_orbit_per_eV_per_atom": 0.09, "dimensions_of_bonding": 3, "is_polar": false, "nearest_neighbours_Å": {"Sr–Pd": 3.18, "Sr–Pt": 3.18}, "neighbours": {"Sr": "4 Pd at 3.18 Å, 4 Pt at 3.18 Å and 6 Sr at 3.67 Å", "Pd": "8 Sr at 3.18 Å [cube]", "Pt": "8 Sr at 3.18 Å [cube]"}, "shortest_distances_of_other_pairs_Å": {"Pd–Pt": 3.67}, "lowest_mixture_of_other_formulas": [{"formula": "Sr2Pd3", "space_group": "Cmce", "share_of_atoms": 0.417, "formation_energy_eV_per_atom": -0.644, "structure_is_from": "OQMD"}, {"formula": "Sr3Pt2", "space_group": "R-3", "share_of_atoms": 0.417, "formation_energy_eV_per_atom": -0.808, "structure_is_from": "the Materials Project"}, {"formula": "SrPt", "space_group": "P6_3/mmc", "share_of_atoms": 0.167, "formation_energy_eV_per_atom": -0.902, "structure_is_by_analogy": true}], "energy_above_that_mixture_meV_per_atom": 72}, "structure": {"cell": {"a": 7.348}, "sites": [["Sr", "8c", 0.25, 0.25, 0.25], ["Pd", "4a", 0, 0, 0], ["Pt", "4b", 0.5, 0.5, 0.5]], "relaxed_in": "r²SCAN", "before_relaxation": {"source": "a calculated one from the Alexandria database", "space_group": "Fm-3m", "cell": {"a": 7.407}, "sites": [["Sr", "8c", 0.25, 0.25, 0.25], ["Pd", "4a", 0, 0, 0], ["Pt", "4b", 0.5, 0.5, 0.5]]}}, "notes_on_the_results": {"notes": ["Another structure of this formula, one from Alexandria in space group P2_1/m, lies 65 meV per atom below the crystal. That structure has a formation energy of −0.748 eV per atom and 26.7 Å³ per atom, and is listed with 8 atoms in its primitive cell. On its own mesh of k-points, that structure's gap is zero in r²SCAN.", "No lower state came from starting with parallel spins.", "It has no gap, as the valence and conduction bands overlap, by at least 0.52 eV.", "With spin–orbit coupling it has no gap, as the valence and conduction bands overlap by at least 0.17 eV. Without it there is none, as they overlap by at least 0.52 eV. The two overlaps come from different k-points, so a change in them needn't all be the coupling's."]}, "run_times": {"relaxation_and_ground_state": ["The learned potential PET-MAD, first guess at the structure, which DFT may not use (4 atoms): 11 s on 4 vCPUs (AMD EPYC).", "Our DFT code, r²SCAN single point, 4 runs (4 atoms): from 3 s (7×7×7 k-mesh, light settings) to 6 s (7×7×7 k-mesh, spin-polarised, light settings) on 4 vCPUs, summing to 19 s.", "Our DFT code, r²SCAN relaxation, 2 runs (4 atoms, 4 steps): 9 s (7×7×7 k-mesh) and 10 s (13×13×13 k-mesh) on 4 vCPUs.", "Our DFT code, r²SCAN single point with band energies, 4 runs (4 atoms, 432 k-points): from 6 s (bands at 12 k-points) to 16 s (bands at 257 k-points) on 4 vCPUs (Intel Xeon), summing to 42 s.", "Our DFT code, r²SCAN single point with density of states (4 atoms, 11×11×11 k-mesh): 11 s on 4 vCPUs (Intel Xeon).", "Our DFT code, r²SCAN+SOC single point with density of states (4 atoms, 11×11×11 k-mesh): 8 s on 16 vCPUs (AMD EPYC).", "Our DFT code, r²SCAN+SOC single point with band energies (4 atoms, 11×11×11 k-mesh, bands at 9 k-points): 21 s on 4 vCPUs (Intel Xeon).", "Together these used 10 vCPU-minutes."]}}